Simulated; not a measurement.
{"formula": "Ca3Sn5", "space_group": "Cmcm", "property": "plasma frequency and Fermi velocity", "method": {"name": "r²SCAN", "program": "The DFT code and BoltzTraP2 26.3.1", "known_error": "In our tests on 28 metals, its plasma frequencies missed the measured ones by 13% in the median and were mostly too high, most of all in the magnets Fe and FeSn, at 1.7 and 2.6 times the measured."}, "notes": ["BoltzTraP2 interpolated the bands from 1458 irreducible k-points. The sums over the Fermi surface are at 300 K, without spin–orbit coupling. The plasma frequency is Drude's, unscreened. All electrons are taken to have one mean free path λ, which isn't calculated. Correlations that make electrons heavier are left out."], "values": {"plasma_frequency_eV": 3.2, "rms_fermi_velocity_1e5_m_per_s": 5.54, "resistivity_times_mean_free_path_1e-16_ohm_m2": 28.4, "lowest_plasma_frequency_eV": 2.76, "highest_plasma_frequency_eV": 3.49, "resistivity_times_mean_free_path_along_best_axis_1e-16_ohm_m2": 25.1, "resistivity_times_mean_free_path_along_worst_axis_1e-16_ohm_m2": 38.6}, "structure": {"cell": {"a": 10.346, "b": 8.316, "c": 10.529}, "sites": [["Ca", "4c", 0, 0.1408, 0.25], ["Ca", "8e", 0.2976, 0, 0], ["Sn", "4c", 0, 0.5327, 0.25], ["Sn", "8f", 0, 0.1892, 0.5482], ["Sn", "8g", 0.2071, 0.7897, 0.25]], "relaxed_in": "r²SCAN", "starting_structure": "a calculated one from the Alexandria database"}, "ground_state": {"method": "r²SCAN", "program": "dft", "energy_above_hull_meV_per_atom": 47, "magnetic_order": "none"}, "notes_on_the_results": {"notes": ["The plasma frequency is 3.49 eV along c, 3.29 along b and 2.76 along a, with a root mean square of 3.20. On their own k-mesh, these sums have 0.36 states per eV and atom at the Fermi level.", "The resistivity times λ is 25.1 × 10⁻¹⁶ Ω m² along b, 25.2 along c and 38.6 along a, with a harmonic mean of 28.4."]}, "run_times": {"this_property": ["r²SCAN single point with band energies, 9 runs (16 atoms, 108 k-points): from 15 s (bands at 42 k-points) to 2.7 min (bands at 1,458 k-points) on 16 vCPUs (AMD EPYC), summing to 7.8 min.", "BoltzTraP2, band interpolation and Boltzmann transport, 5 runs (16 atoms): from 3 s (4 bands, 42 irreducible k-points) to 9 s (5 bands, 1,458 irreducible k-points) on 4 vCPUs (AMD EPYC), summing to 22 s.", "Together these used 2.1 vCPU-hours."]}}